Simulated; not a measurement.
{"formula": "Y2CuGa2", "space_group": "C2/m", "property": "plasma frequency and Fermi velocity", "method": {"name": "r²SCAN", "program": "The DFT code and BoltzTraP2 26.3.1", "known_error": "In our tests on 28 metals, its plasma frequencies missed the measured ones by 13% in the median and were mostly too high, most of all in the magnets Fe and FeSn, at 1.7 and 2.6 times the measured."}, "notes": ["BoltzTraP2 interpolated the bands from 1990 irreducible k-points. The sums over the Fermi surface are at 300 K, without spin–orbit coupling. The plasma frequency is Drude's, unscreened. All electrons are taken to have one mean free path λ, which isn't calculated. Correlations that make electrons heavier are left out."], "structure": {"cell": {"a": 10.462, "b": 4.309, "c": 10.502, "beta": 118.26}, "sites": [["Y", "4i", 0.0213, 0, 0.3356], ["Y", "4i", 0.188, 0, 0.1084], ["Cu", "4i", 0.2721, 0, 0.6549], ["Ga", "4i", 0.3562, 0, 0.4357], ["Ga", "4i", 0.4818, 0, 0.1156]], "relaxed_in": "r²SCAN", "starting_structure": "a calculated one from the Alexandria database"}, "values": {"plasma_frequency_eV": 2.83, "rms_fermi_velocity_1e5_m_per_s": 3.83, "resistivity_times_mean_free_path_1e-16_ohm_m2": 24.7, "lowest_plasma_frequency_eV": 2.08, "highest_plasma_frequency_eV": 3.6, "resistivity_times_mean_free_path_along_best_axis_1e-16_ohm_m2": 15.8, "resistivity_times_mean_free_path_along_worst_axis_1e-16_ohm_m2": 44.1}, "ground_state": {"method": "r²SCAN", "program": "dft", "energy_above_hull_meV_per_atom": 16, "magnetic_order": "none"}, "notes_on_the_results": {"notes": ["The plasma frequency is 3.60 eV along b, 2.57 at 6° from a and 2.08 at 6° from the normal to the ab plane, with a root mean square of 2.83. On their own k-mesh, these sums have 0.43 states per eV and atom at the Fermi level.", "The resistivity times λ is 15.8 × 10⁻¹⁶ Ω m² along b, 28.2 at 6° from a and 44.1 at 6° from the normal to the ab plane, with a harmonic mean of 24.7."]}, "run_times": {"this_property": ["r²SCAN single point with band energies, 8 runs (10 atoms, 240 k-points): from 8 s (bands at 128 k-points) to 38 s (bands at 995 k-points) on 16 vCPUs (AMD EPYC), summing to 3.0 min.", "BoltzTraP2, band interpolation and Boltzmann transport, 4 runs (10 atoms, 7 bands): from 4 s (128 irreducible k-points) to 23 s (1,990 irreducible k-points) on 4 vCPUs (AMD EPYC), summing to 37 s.", "Together these used 50 vCPU-minutes."]}}